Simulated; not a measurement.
{"formula": "Y5Bi3", "space_group": "Pnma", "property": "magnetic moments under pressure", "method": {"name": "r²SCAN+rVV10, from cells of slightly less and more volume with the shape and atoms relaxed, at 0 K", "program": "dft", "known_error": "In our tests of r²SCAN on three strongly magnetic metals, the net moment's fall with pressure was within 12% of the measured one in two of them, but three times too small in YFe₂, and in 29 crystals whose d ln m/d ln V was 1 or more, another meta-GGA found no magnetic order in half, and typically differed by a factor of two in the rest."}, "notes": ["The values leave out spin–orbit coupling."], "caution": "The crystal's structure or ground state is in some doubt; see the notes after the results.", "values": {"log_moment_slope_with_log_volume": 1.28, "hydrostatic_bulk_modulus_GPa": 62.5}, "structure": {"cell": {"a": 8.217, "b": 9.468, "c": 12.032}, "sites": [["Y", "4c", 0.026, 0.25, 0.0101], ["Y", "4c", 0.1859, 0.25, 0.2813], ["Y", "4c", 0.3536, 0.25, 0.7881], ["Y", "8d", 0.1928, 0.0615, 0.559], ["Bi", "4c", 0.4089, 0.25, 0.0435], ["Bi", "8d", 0.0654, 0.004, 0.8259]], "relaxed_in": "r²SCAN+rVV10", "starting_structure": "a measured one from the Crystallography Open Database"}, "ground_state": {"method": "r²SCAN+rVV10", "program": "dft", "energy_above_hull_meV_per_atom": 0, "magnetic_order": "antiferromagnetic"}, "notes_on_the_results": {"notes": ["With 2% less and more volume (steps of 0.02 in ln V), and the shape and atoms relaxed, in the same magnetic order, the pressure changes by +1.30 and −1.20 GPa, which is a bulk modulus of 62.5 GPa. Each 1% of volume changes a by 0.34%, b by 0.29% and c by 0.37%.", "The integral of the spin density's size, which is 0.22 μB per atom, changes by −2.59% when squeezed and by +2.52% when stretched, so d ln m/d ln V is 1.28.", "The remaining notes are on the crystal's structure and ground state.", "Only some starts reach its moments, and DFT often gives such a metal moments that the real one lacks, so this one's may not be real."]}, "run_times": {"this_property": ["r²SCAN+rVV10 relaxation in a fixed cell, 6 runs (32 atoms, 96 k-points, spin-polarised): from 3.5 min (3 steps) to 5.8 min (4 steps) on 16 vCPUs (AMD EPYC), summing to 26 min."]}}